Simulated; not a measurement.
{"formula": "CsRbPdF4", "space_group": "Pmmm", "property": "electric field gradients and quadrupole couplings", "method": {"name": "r²SCAN", "program": "dft", "known_error": "In our tests on 74 crystals, 83 quadrupole couplings of various elements lay typically 10% from the measured ones, and within 25% four times in five, though small ones can be far off."}, "notes": ["The gradients are for atoms at rest. Vzz is the tensor's principal value of largest size. A coupling is the size of eQVzz/h, for the isotope's tabulated quadrupole moment Q (Stone, IAEA, INDC(NDS)-0833, 2021).", "The remaining notes are on the crystal's structure and ground state.", "In our tests on compounds of Rh, Ir, Pd, Pt or Au with oxygen or a halogen, the gap in r²SCAN was typically 30 to 50% narrower than HSE06's, which may itself be too wide."], "caution": "Some of these results are doubtful; see the notes after them.", "values": {"sites": {"Cs": {"Vzz_1e21_V_per_m2": 5.21, "asymmetry": 0.68, "isotope": "133Cs", "quadrupole_coupling_size_MHz": 0.432, "highest_NQR_line_MHz": 0.088}, "Rb": {"Vzz_1e21_V_per_m2": 2.62, "asymmetry": 0.89, "Vzz_axis": "along c", "isotope": "87Rb", "quadrupole_coupling_size_MHz": 8.46, "highest_NQR_line_MHz": 4.75}, "Pd": {"Vzz_1e21_V_per_m2": null}, "F": {"Vzz_1e21_V_per_m2": 14.6, "asymmetry": 0.06}}}, "structure": {"cell": {"a": 3.821, "b": 6.249, "c": 6.649}, "sites": [["Cs", "1a", 0, 0, 0], ["Rb", "1g", 0, 0.5, 0.5], ["Pd", "1d", 0.5, 0, 0.5], ["F", "4v", 0.5, 0.2252, 0.2924]], "relaxed_in": "r²SCAN", "starting_structure": "a calculated one from the Open Quantum Materials Database"}, "ground_state": {"method": "r²SCAN", "program": "dft", "energy_above_hull_meV_per_atom": 2, "magnetic_order": "none"}, "notes_on_the_results": {"notes": ["In 10²¹ V/m², Vzz comes out as −21.9 (asymmetry 0.03) at Pd. That isn't given as a value, since it's what is left of large parts that cancel, on which our codes have disagreed.", "Where the asymmetry is near 1, Vzz's sign and axis say little."]}, "run_times": {"this_property": ["r²SCAN single point with electric field gradients (7 atoms, 224 k-points): 15 s on 4 vCPUs (Intel Xeon)."]}}